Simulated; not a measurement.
{"formula": "SnMo6Te6", "space_group": "C2/m", "property": "one free layer's structure and bands, and the energy to peel it off the crystal", "method": {"name": "r²SCAN+rVV10", "program": "dft", "known_error": "In our tests its exfoliation energies lay within the wide scatter of measurements for three crystals and 35% under the one measurement for a fourth, and of gapless layers only graphene has been compared, whose work function it put 0.3 eV too low."}, "notes": ["The layer's values leave out spin–orbit coupling.", "The shortest contact between the crystal's layers is Te–Te.", "The layer was relaxed with about 14 Å of vacuum between its images, keeping its symmetry, and wasn't tested for distortions or unstable vibrations. Its cell is converged to about 0.3% by its stress, with any steps made between relaxations in fixed cells.", "The space group and the ground state are the bulk crystal's, as are the sizes of the errors in the later notes, though their warnings about the method hold for the layer too."], "caution": "Some of these results are doubtful; see the notes after them.", "structure": {"free_layer": {"layer_group_in_its_standard_setting": "c2/m11", "cell": {"a": 4.556, "b": 9.963, "gamma": 103.22}, "columns": ["element", "x", "y", "height_Å"], "atoms": [["Sn", 0.0, 0.0, 0.0], ["Mo", 0.2603, 0.5205, -1.503], ["Mo", 0.6869, 0.3738, -0.922], ["Mo", 0.8224, 0.6448, -0.57], ["Mo", 0.1776, 0.3552, 0.57], ["Mo", 0.3131, 0.6262, 0.922], ["Mo", 0.7397, 0.4795, 1.503], ["Te", 0.772, 0.544, -3.192], ["Te", 0.1178, 0.2356, -2.067], ["Te", 0.4067, 0.8133, -1.379], ["Te", 0.5933, 0.1867, 1.379], ["Te", 0.8822, 0.7644, 2.067], ["Te", 0.228, 0.456, 3.192]], "relaxed_in": "r²SCAN+rVV10"}, "bulk_crystal": {"cell": {"a": 17.893, "b": 4.557, "c": 9.273, "beta": 115.29}, "sites": [["Sn", "2a", 0, 0, 0], ["Mo", "4i", 0.1585, 0, 0.3901], ["Mo", "4i", 0.2808, 0, 0.6821], ["Mo", "4i", 0.3123, 0, 0.429], ["Te", "4i", 0.1175, 0, 0.6496], ["Te", "4i", 0.1901, 0, 0.1105], ["Te", "4i", 0.4527, 0, 0.7292]], "relaxed_in": "r²SCAN+rVV10", "starting_structure": "a guess, made by putting other elements into another crystal's structure, and relaxing or resizing it with learned potentials"}}, "values": {"exfoliation_energy_meV_per_Å2": 21.7, "exfoliation_energy_meV_per_atom": 74, "layer_band_gap_eV": 0.0, "layer_states_at_fermi_level_per_eV_per_atom": 0.14, "layer_band_overlap_eV": 0.1, "layer_work_function_eV": 4.45, "layer_magnetic_order": "none", "layer_thickness_between_outermost_nuclei_Å": 6.38, "layer_strain_when_freed_percent": {"least": -0.6, "greatest": 0.0}, "layer_spacing_in_the_crystal_Å": 7.69, "shortest_contact_between_layers_Å": 3.9}, "ground_state": {"method": "r²SCAN+rVV10", "program": "dft", "energy_above_hull_meV_per_atom": 12, "magnetic_order": "none"}, "notes_on_the_results": {"notes": ["The layer's bands overlap only slightly, and the method makes gaps too narrow, so the real layer may have one.", "The remaining notes are on the crystal's structure and ground state.", "The ground state's bands, in r²SCAN+rVV10, touch or overlap only slightly, and that functional can close a real gap."]}, "run_times": {"this_property": ["r²SCAN+rVV10 single point, 13 runs (13 atoms): from 17 s (72 k-points, cell with vacuum) to 66 s (648 k-points) on 16 vCPUs, summing to 11 min.", "r²SCAN+rVV10 relaxation in a fixed cell, 4 runs (13 atoms, 72 k-points, cell with vacuum): from 31 s (7 steps) to 52 s (4 steps) on 16 vCPUs, summing to 2.7 min.", "r²SCAN+rVV10 single point with band energies, 3 runs (13 atoms, 72 k-points, cell with vacuum): from 28 s (bands at 15 k-points) to 45 s (bands at 109 k-points) on 16 vCPUs, summing to 1.8 min.", "Together these used 4.1 vCPU-hours."]}}